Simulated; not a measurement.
{"formula": "SnGe(PO4)2", "space_group": "C2/m", "property": "orbital make-up of the electronic states", "method": {"name": "r²SCAN, with Löwdin's projections of the states", "program": "our DFT code", "known_error": "In our tests on 61 crystals, our DFT code and VASP agreed within 0.05 eV on a centre and 1 point on a share nine times in ten, but another choice of orbitals often changes a share by 10 to 60% of itself, and typically moves a centre by 0.1 eV, or by 0.3 for an early metal's d and 0.7 for a metal's p."}, "notes": ["Our DFT code projects the states on free atoms' orbitals, made orthogonal by Löwdin's method, and our own script averages over energy, so counts and shares are approximate.", "A shell's centre is the mean energy of the middle 80% of its filled states, over all its element's atoms, and its marks are the means around their 10% and 90% points. Its count includes its share of the bonds, so a formally empty shell has one too.", "What a shell has below the lowest energy that is counted, as in the 2s bands of N, O and F, is left out, so its count can be short.", "Energies are from the valence-band top, and states are counted down to −12 eV, or −17 for Sn 5s and Ge 4s. A shell may have gaps between its marks, so its centre is a mean and needn't be a level. Weight in a distant band can pull a mark far out, and the centre too.", "The shares of the highest filled and the lowest empty state are means over any states that are degenerate with them. Those within 0.3 eV can differ, since a flatter band nearby can outweigh that state.", "The rest of the states lies in shells that aren't named, such as most elements' outer s, or in no orbital, as between the atoms.", "These states are calculated without spin–orbit coupling, which would split Sn 5p.", "The remaining notes are on the crystal's structure and ground state.", "The gap in r²SCAN is typically 20 to 30% too narrow, by our tests."], "structure": {"cell": {"a": 7.846, "b": 5.111, "c": 7.329, "beta": 93.12}, "sites": [["Sn", "2a", 0, 0, 0], ["Ge", "2c", 0, 0, 0.5], ["P", "4i", 0.3641, 0, 0.707], ["O", "4i", 0.231, 0, 0.5475], ["O", "4i", 0.301, 0, 0.8976], ["O", "8j", 0.0214, 0.2528, 0.3136]], "relaxed_in": "r²SCAN", "starting_structure": "a calculated one from the Open Quantum Materials Database"}, "values": {"filled_shells": {"Sn 5s": {"electrons_per_atom": 1.9, "centre_eV": -3.12, "lower_mark_eV": -6.5, "upper_mark_eV": -0.1}, "Sn 5p": {"electrons_per_atom": 0.8, "centre_eV": -3.9, "lower_mark_eV": -6.1, "upper_mark_eV": -2.1}, "Ge 4s": {"electrons_per_atom": 0.6, "centre_eV": -10.2, "lower_mark_eV": -11.4, "upper_mark_eV": -5.3}, "Ge 4p": {"electrons_per_atom": 1.0, "centre_eV": -7.18, "lower_mark_eV": -9.3, "upper_mark_eV": -3.6}, "P 3p": {"electrons_per_atom": 1.1, "centre_eV": -5.76, "lower_mark_eV": -8.4, "upper_mark_eV": -3.0}, "O 2p": {"electrons_per_atom": 5.0, "centre_eV": -3.47, "lower_mark_eV": -7.7, "upper_mark_eV": -1.1}}, "shares_within_0.3_eV_of_the_valence_band_top_percent": {"O 2p": 54, "Sn 5s": 40, "P 3p": 1, "the rest": 4}, "shares_within_0.3_eV_of_the_conduction_band_bottom_percent": {"Sn 5p": 59, "Ge 4s": 10, "O 2p": 8, "P 3p": 4, "Ge 4p": 2, "the rest": 17}, "shares_of_the_highest_filled_state_percent": {"O 2p": 55, "Sn 5s": 41, "P 3p": 1, "the rest": 3}, "shares_of_the_lowest_empty_state_percent": {"Sn 5p": 36, "Ge 4s": 21, "O 2p": 6, "P 3p": 6, "the rest": 31}}, "ground_state": {"method": "r²SCAN", "program": "our DFT code", "energy_above_hull_meV_per_atom": 37, "magnetic_order": "none"}, "run_times": {"this_property": ["Our DFT code, r²SCAN single point with density of states (12 atoms, 144 k-points, 1,352-point k-mesh for the density of states): 16 s on 16 vCPUs (AMD EPYC)."]}}